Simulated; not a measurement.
{"formula": "Hf3TiN2", "space_group": "Amm2", "property": "optical response and colour of a metal", "method": {"name": "r²SCAN", "program": "dft", "known_error": "In our tests on 21 metals, its reflectance near 633 nm missed the measured one by 4 percentage points in the median, but by 19 to 28 in copper, TiN and AuAl₂, and in an earlier test by 38 in VN."}, "notes": ["The spectrum is that of independent particles, without local fields or spin–orbit coupling. The free electrons' damping isn't calculated, but taken as 0.1 eV. The transitions between bands are smeared by 0.1 eV, and their lifetimes, which would smooth peaks and dips, are left out.", "A reflectance is a flat surface's at normal incidence, and the colour is that of its mirror reflection in daylight. They and ε are means over polarisations. The film is free-standing and has that mean ε, and the sunlight is AM1.5G. The sphere is far smaller than the wavelength, and a value for a range is a mean over photon energy.", "The lowest plasmon is taken as the first energy at which ε₁ rises through zero with an ε₂ under 2, or under 5 if that zero is sharp. The strongest peak of energy loss can lie far higher. Over 8 eV ε₁ often grazes zero, so the plasmon can be many eV wide, and another zero could have counted. Its energy hasn't been tested against measurement."], "structure": {"cell": {"a": 3.198, "b": 7.536, "c": 7.269}, "sites": [["Hf", "2a", 0, 0, 0], ["Hf", "4e", 0.5, 0.2068, 0.298], ["Ti", "2a", 0, 0, 0.5968], ["N", "2a", 0, 0, 0.3058], ["N", "2b", 0.5, 0, 0.7848]], "relaxed_in": "r²SCAN", "starting_structure": "a calculated one from the Open Quantum Materials Database"}, "values": {"unscreened_plasma_energy_of_free_electrons_eV": 3.91, "least_unscreened_plasma_energy_over_polarisations_eV": 2.86, "polarisation_of_plasmon_and_onset": "along a", "lowest_plasmon_eV": 18.25, "interband_onset_eV": null, "reflectance_percent": {"450 nm": 46, "550 nm": 44, "633 nm": 43, "650 nm": 43}, "permittivity_at_633_nm": {"ε1": 4.6, "ε2": 14}, "interband_ε2": {"0.5 eV": 25, "0.75 eV": 25, "1 eV": 24, "1.25 eV": 22, "1.5 eV": 17, "2 eV": 14, "3 eV": 13, "5 eV": 6.8}, "colour_CIELAB": {"L*": 72, "a*": 0, "b*": -2, "C*": 2}, "sunlight_absorbed_by_an_opaque_piece_percent": 49, "daylight_through_a_10_nm_film_percent": 30, "width_of_hyperbolic_range_eV": 0.0, "absorption_of_a_small_sphere_in_water_um2_per_um3": {"400 to 700 nm": 16, "700 to 1350 nm": 7.5}, "mean_interband_ε2_from_800_to_2500_nm": 22}, "ground_state": {"method": "r²SCAN", "program": "dft", "energy_above_hull_meV_per_atom": 35, "magnetic_order": "none"}, "notes_on_the_results": {"notes": ["The free electrons' plasma energy is 3.91 eV (5.3 along a, 2.9 along b and 3.0 along c). The plasmon is given for light polarised along a, where the crystal conducts best. That polarisation's ε₁ first rises through zero at 1.77 eV, but with an ε₂ of 9.7 that is too damped to count as a plasmon. The lowest zero that is sharp, or has little loss, is the plasmon at 18.25 eV.", "Up to 8 eV, the mean ε₂ of the transitions between bands has a local peak of 8.5 at 5.8 eV. For light polarised along a, the ε₂ of the transitions between bands is already over 1 at 0.3 eV, the lowest energy that is looked at, so no onset is given. A clear window, in which it stays under 1 just above the plasmon, is looked for only where the plasmon lies under 5 eV.", "At 633 nm, depending on the polarisation, it reflects 38% along a, 45% along b and 46% along c, a contrast of 7 points by the unrounded values.", "The absorption of a small sphere of it in water has no strong, clear peak between 0.5 and 5 eV, but rises to 45 μm² per μm³ by 5 eV. The sphere's plasmon needs ε₁ near −3.5 and a small ε₂.", "From 2.93 eV to 4.34 eV, ε₁ is negative for one polarisation and positive for another, and that is the widest of several such stretches. But to count as hyperbolic it has to be larger in size than ε₂ in both, and no such range is 0.05 eV wide. Within that stretch it comes nearest at 3.28 eV, where ε is 2.3 + 6.3i along a, 0.76 + 11i along b and −2.8 + 12i along c."]}, "run_times": {"this_property": ["r²SCAN single point with independent-particle optics (6 atoms, 700 k-points, 48 empty bands): 63 min on 4 vCPUs (AMD EPYC)."]}}